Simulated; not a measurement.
{"formula": "AcGa2BO6", "space_group": "C2/c", "property": "Bader charges", "method": {"name": "r²SCAN, with Bader's analysis of the density", "program": "our DFT code", "known_error": "In our tests on over 100 crystals, our DFT code's and VASP's mean charges of an element differed by 0.01 e in the median, and by about 0.3 e at most, in perchlorates, where our DFT code's match a calculation with all the electrons."}, "notes": ["Sites are numbered by element in the order of the structure's list, and are given only where an element's atoms differ by 0.05 e or more.", "A Bader charge is not an oxidation state: in a salt it's usually smaller, and in an alloy it also counts how the atoms share the space.", "Our own script averages the atoms' charges, and gives any maximum of the density on a bond between two like atoms of a non-metal or metalloid to those atoms.", "The values leave out spin–orbit coupling.", "The remaining notes are on the crystal's structure and ground state.", "The gap in r²SCAN is typically 20 to 30% too narrow, by our tests."], "structure": {"cell": {"a": 10.758, "b": 9.036, "c": 6.256, "beta": 121.24}, "sites": [["Ga", "8f", 0.2047, 0.0693, 0.1245], ["Ac", "4e", 0, 0.3222, 0.25], ["B", "4e", 0, 0.6882, 0.25], ["O", "8f", 0.0875, 0.2272, 0.9768], ["O", "8f", 0.0956, 0.4089, 0.7033], ["O", "8f", 0.1814, 0.0797, 0.406]], "relaxed_in": "r²SCAN", "starting_structure": "a calculated one from the Alexandria database"}, "values": {"mean_charges_e": {"Ga": 1.95, "Ac": 2.37, "B": 2.45, "O": -1.45}, "charges_of_unlike_sites_e": {"O1": -1.51, "O2": -1.5, "O3": -1.35}, "mean_basin_volumes_Å3": {"Ga": 9.5, "Ac": 20.9, "B": 1.1, "O": 14.8}}, "ground_state": {"method": "r²SCAN", "program": "our DFT code", "energy_above_hull_meV_per_atom": 76, "magnetic_order": "none"}, "run_times": {"this_property": ["Our DFT code, r²SCAN single point with Bader charges (20 atoms, 144 k-points): 29 s on 16 vCPUs (Intel Xeon)."]}}